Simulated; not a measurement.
{"formula": "Cu2CdGeS4", "space_group": "I-42m", "property": "lattice thermal conductivity", "of": {"temperature_K": 300}, "method": {"name": "the phonons' Boltzmann equation with three-phonon, four-phonon and isotope scattering, and wave-like tunnelling between branches, on forces from r²SCAN", "program": "The DFT code, phono3py 4.13 and FourPhonon 1.3, with our own scripts for the force constants", "known_error": "In our test of r²SCAN near 300 K on 44 crystals that are bonded in three dimensions, it lay typically 13% above single crystals' measured values and 50% above polycrystals', and one in ten was off by a factor of 2."}, "notes": ["The crystal is taken as perfectly ordered, and any mixing of its elements on one kind of site, as in a solid solution, would usually lower the conductivity, and greatly if their masses differ widely.", "The conductivity is a mean over directions, for the perfect lattice as it is at 0 K, whether or not that survives to this temperature.", "The force constants were fitted to the forces in 140 randomly displaced supercells, with Born charges found by perturbation theory with r²SCAN.", "The strongest bonds set the cubic forces' share, which says little of a loosely held atom.", "The carriers' medians are weighted by the heat that each mode carries, and that of the free path needn't be the product of the other two. These medians follow whichever modes still carry the heat, so more scattering can raise them.", "Branches are counted from the lowest at each wavevector.", "The phonons' mesh has 1,210 wavevectors, and a listed mode's share of the heat is that of all its equivalent wavevectors together. The modes nearest Γ also stand for the longer waves that the mesh misses, so their shares, and those of the lowest frequencies, depend on the mesh. The four-phonon rates are sampled at random, so the lifetime and share of a mode that is scattered mostly that way can be far off.", "Tunnelling between branches is in the conductivity, and is left out of the shares of the heat and of the medians.", "The grains' walls are taken to scatter every phonon. The values by axis within one grain have the bulk crystal's tunnelling.", "Wavevectors q are in the reciprocal axes of the conventional cell.", "The remaining notes are on the crystal's structure and ground state.", "r²SCAN puts Cu's and Ag's filled d levels too high, so such a compound's gap is typically 0.6 to 1.1 eV too narrow, and can close."], "values": {"conductivity_W_per_m_K": 5.0, "conductivity_by_axis_W_per_m_K": {"a": 5.5, "b": 5.5, "c": 4.1}, "isotopically_pure_conductivity_W_per_m_K": 5.1, "conductivity_in_100_nm_grains_W_per_m_K": 2.4, "conductivity_by_axis_within_one_100_nm_grain_W_per_m_K": {"a": 2.6, "b": 2.6, "c": 1.9}, "frequency_below_which_heat_is_carried_in_100_nm_grains_cm-1": {"50%": 45, "90%": 85}, "percent_of_heat_by_the_lowest_three_branches_in_100_nm_grains": 80, "lattice_thermal_diffusivity_mm2_per_s": 2.6, "isochoric_heat_capacity_MJ_per_m3_K": 1.91, "heat_carriers": {"median_free_path_nm": 110, "median_speed_km_per_s": 2.4, "median_lifetime_ps": 42, "percent_of_heat_capacity_that_carries_half_the_heat": 0.37}, "frequency_below_which_heat_is_carried_cm-1": {"50%": 37, "90%": 66}, "percent_of_heat_by_frequency_cm-1": {"0 to 20": 17, "20 to 30": 22, "30 to 40": 15, "40 to 50": 24, "50 to 60": 11, "60 to 70": 4, "70 to 80": 2, "80 to 90": 2, "over 90": 4}, "percent_of_heat_by_branch": {"1": 31, "2": 33, "3": 26, "4": 1, "5": 2, "6": 2, "7 to 24": 4}, "modes_that_carry_the_most_heat": [{"branch": 3, "at": "q = (1/11, 0, 0)", "equivalent_wavevectors": 4, "frequency_cm-1": 26, "speed_km_per_s": 4.7, "lifetime_ps": 110, "percent_of_heat": 7.2}, {"branch": 2, "at": "q = (1/11, 0, 0)", "equivalent_wavevectors": 4, "frequency_cm-1": 16, "speed_km_per_s": 2.8, "lifetime_ps": 250, "percent_of_heat": 6.0}, {"branch": 3, "at": "q = (1/11, 0, 1/5)", "equivalent_wavevectors": 8, "frequency_cm-1": 41, "speed_km_per_s": 4.5, "lifetime_ps": 42, "percent_of_heat": 5.0}, {"branch": 3, "at": "q = (1/11, 1/11, 0)", "equivalent_wavevectors": 4, "frequency_cm-1": 40, "speed_km_per_s": 4.9, "lifetime_ps": 76, "percent_of_heat": 4.9}, {"branch": 3, "at": "q = (0, 0, 1/5)", "equivalent_wavevectors": 2, "frequency_cm-1": 28, "speed_km_per_s": 4.3, "lifetime_ps": 110, "percent_of_heat": 3.6}, {"branch": 1, "at": "q = (1/11, 0, 1/5)", "equivalent_wavevectors": 8, "frequency_cm-1": 16, "speed_km_per_s": 1.9, "lifetime_ps": 180, "percent_of_heat": 3.6}, {"branch": 1, "at": "q = (1/11, 0, 0)", "equivalent_wavevectors": 4, "frequency_cm-1": 16, "speed_km_per_s": 2.9, "lifetime_ps": 140, "percent_of_heat": 3.4}, {"branch": 2, "at": "q = (1/11, 0, 1/5)", "equivalent_wavevectors": 8, "frequency_cm-1": 25, "speed_km_per_s": 2.8, "lifetime_ps": 53, "percent_of_heat": 2.5}], "heat_capacity_weighted_anharmonic_linewidth_percent_of_frequency": 2.5, "cubic_forces_at_classical_thermal_displacements_percent_of_harmonic": 21, "four_phonon_percent_of_heat_carrying_phonons_scattering": 18, "tunnelling_percent_of_conductivity": 3}, "structure": {"cell": {"a": 5.495, "c": 10.474}, "sites": [["Cu", "4d", 0, 0.5, 0.25], ["Cd", "2a", 0, 0, 0], ["Ge", "2b", 0, 0, 0.5], ["S", "8i", 0.2267, 0.2267, 0.3663]], "relaxed_in": "r²SCAN", "starting_structure": "a calculated one from the Alexandria database"}, "ground_state": {"method": "r²SCAN", "program": "dft", "energy_above_hull_meV_per_atom": 0, "magnetic_order": "none"}, "notes_on_the_results": {"notes": ["The conductivity would be 24% higher without four-phonon scattering, and unchanged in the relaxation-time approximation.", "Our own correction for the longest sound waves, which phono3py's mesh samples poorly, gives 17% of the conductivity.", "Tunnelling isn't calculated again for the mean values without four-phonon scattering, with one isotope of each element and in grains, but is held at 0.13 W/(m K).", "By the fitted force constants, the lowest optical mode at Γ is 61 cm⁻¹, moving the atoms mostly perpendicular to c, with 44% of its kinetic energy on Cd, 40% on Cu and 16% on S; and the lowest mode of the waves that double the cell, at q = (1/2, 0, 1/2), is 53 cm⁻¹, moving the atoms mostly along c, with 71% of its kinetic energy on Cd, 16% on S and 12% on Cu.", "A separate calculation of its harmonic spectrum, by frozen waves, found no imaginary mode at its own wavevectors."]}, "run_times": {"this_property": ["Drawing of randomly displaced supercells: 2 s on 4 vCPUs (AMD EPYC).", "r²SCAN single point, 68 runs: from 10 s (40 atoms, 9 k-points) to 26 s (40 atoms, 24 k-points) on 16 vCPUs (AMD EPYC), summing to 17 min.", "r²SCAN single point, 76 runs: from 17 s (24 atoms, 12 k-points) to 38 s (32 atoms, 12 k-points) on 4 vCPUs (AMD EPYC), summing to 33 min.", "r²SCAN DFPT permittivity and Born charges with their ground state (8 atoms, 245 k-points, further k-points of its own for the field's response): 39 s on 16 vCPUs (AMD EPYC).", "phono3py and FourPhonon, phonon Boltzmann transport with three-phonon scattering and randomly sampled four-phonon processes, after a fit of force constants to given forces (8 atoms, 1,210 three-phonon q-points): 3.6 min on 16 vCPUs (AMD EPYC).", "Together these used 7.8 vCPU-hours."]}}